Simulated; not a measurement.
{"series": "Crystals of M(C16H20) (C16H20 is CC(C)(c1ccc[cH-]1)C(C)(C)c1ccc[cH-]1)", "what_changes": "the metal M, or the crystal's form", "about": "These values are gathered from the members' own records, and the series may have further members that aren't given here. A pair of members is compared in the methods that have both. The methods disagree on it if two put it in opposite orders, each by more than any stated margin, and it's otherwise too close to tell if one is within that margin. Signs are counted likewise. A percentage is null where the mean size is within the margin. Agreement between methods doesn't show that they're right.", "quantities": [{"quantity": "the static energy of sublimation, in kJ/mol", "methods_and_checks": ["Plane-wave PAW DFT in VASP 6.6.1, at 520 eV, without spin–orbit coupling. rev-vdW-DF2 relaxed the crystal, with its cell and in its starting symmetry unless a mode at Γ proved clearly unstable, and the free molecule. r²SCAN-D4, r²SCAN+rVV10 and, in all but the dearest crystals, PBE0-D4 are single points on those structures. The compound is taken to stay this crystal and to evaporate whole: melting, other crystal forms, the loss of a ligand and decomposition weren't calculated, so a value doesn't show that it can be sublimed. In a check against measurements, rev-vdW-DF2 met our marks for enthalpies and temperatures, but missed our mark for changes between like compounds. They're mostly halides, carbonyls, cyclopentadienyls and β-diketonates, with no amide or alkoxide. Some vibrations, single points and gases' shapes were redone after its first scores. On 69 measured crystals the enthalpy's mean error was 13% in rev-vdW-DF2, 13% in r²SCAN-D4, 19% in r²SCAN+rVV10 and 11% in PBE0-D4, with biases of +8%, +3%, +17% and +3%. Part of that is the measurements', as two of one compound differ by 13% on average, in the 39 that have several. In rev-vdW-DF2 the change between 92 like pairs was off by 14 kJ/mol (81% of its mean size), with the right sign in 40 of the 53 changes of 10 kJ/mol or more. On 29, the kelvins at which a measured pressure is reached were off by 8%, 12%, 8% and 12%, in that order of methods, and the pressures by a mean 1.0, 1.6, 1.0 and 1.7 powers of ten. For the 16 metal-organics, hypothetical packings included, log10 of the calculated pressure over the measured one averaged +1.2, +1.9, +0.1 and +2.4, and 9 M(acac)3's entropies of sublimation were 12 to 20% too high, which r²SCAN+rVV10's high enthalpies offset. Hypothetical packings were off by 24% in 25 enthalpies and 15% in 6 temperatures, in rev-vdW-DF2. The worst temperature, ZrBr4's, was off by -44%."], "members": [{"member": "Ru(C16H20) in P2_1/c, COD 4111376", "rev-vdW-DF2": 110.8, "r²SCAN-D4": 98.4, "r²SCAN+rVV10": 116.2, "PBE0-D4": 94.1}, {"member": "Os(C16H20) in P2_1/c, hypothetical, packed as its analogue in COD 4111376", "rev-vdW-DF2": 114.5, "r²SCAN-D4": 101.6, "r²SCAN+rVV10": 119.1, "PBE0-D4": 99.2}], "agreement": {"margin": 2.0, "all methods": {"on_each_member's_sign": {"agree": 2, "disagree": 0}, "on_each_pair's_order": {"agree": 1, "disagree": 0}}, "r²SCAN-D4 against rev-vdW-DF2": {"on_each_member's_sign": {"agree": 2, "disagree": 0}, "on_each_pair's_order": {"agree": 1, "disagree": 0}, "mean_difference": -12.6, "mean_absolute_difference_as_percent_of_the_mean_size": 11.2, "mean_absolute_difference_in_changes_between_members_as_percent_of_their_mean_size": 13.5}, "r²SCAN+rVV10 against rev-vdW-DF2": {"on_each_member's_sign": {"agree": 2, "disagree": 0}, "on_each_pair's_order": {"agree": 1, "disagree": 0}, "mean_difference": 5.0, "mean_absolute_difference_as_percent_of_the_mean_size": 4.4, "mean_absolute_difference_in_changes_between_members_as_percent_of_their_mean_size": 21.6}, "PBE0-D4 against rev-vdW-DF2": {"on_each_member's_sign": {"agree": 2, "disagree": 0}, "on_each_pair's_order": {"agree": 1, "disagree": 0}, "mean_difference": -16.0, "mean_absolute_difference_as_percent_of_the_mean_size": 14.2, "mean_absolute_difference_in_changes_between_members_as_percent_of_their_mean_size": 37.8}}}]}